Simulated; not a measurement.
{"formula": "Zr2GaSn", "space_group": "P2_1/m", "property": "relaxed structure and formation energy", "method": {"name": "r²SCAN", "program": "dft", "known_error": "On alloys and other crystals with few anions or none in our tests, it missed measured formation enthalpies by 0.05 eV per atom and volumes by 1.5% on average. Its competing phases and elements may have used any of our builds. Put on one zero, their energies agreed within 0.13 meV per atom in nine of ten, but about one magnetic run in fifty ended in another state."}, "notes": ["A learned potential took the relaxation's first steps, and DFT finished it. No distortion of lower symmetry was looked for, except any that an order of spins or orbitals brings, so the crystal may be unstable against one.", "The values with spin–orbit coupling rest on a further run, with no atom moved. All the others leave it out.", "The hull is built from a list of measured and predicted phases of these elements, in the same method. Most of those were relaxed by a learned potential and then loosely by DFT, which in a few left the potential's cell as it was.", "In our tests the cohesive energies of 22 transition metals missed by 0.4 eV per atom on average, and a compound carries its elements' errors in proportion.", "The states at the Fermi level are averaged over about 0.1 eV.", "A label such as Zr1 counts that element's sites, in the structure's order.", "The formation energy is relative to ω-Zr (lower in r²SCAN than its usual form), α-Ga and grey Sn.", "Our list of phases has no other structure of this formula, so none was compared.", "r²SCAN puts grey tin, the reference for Sn, about 0.1 eV per atom too far below white tin, the metal (against the real difference in Mehl et al., arXiv:2010.07168). So a metal's formation energy can be about 0.1 eV too high for each Sn atom, as our fit to measured intermetallics also finds, with a wide scatter. That changes its energy above the hull only where elemental Sn is a competing phase."], "structure": {"cell": {"a": 5.652, "b": 3.998, "c": 7.95, "beta": 110.14}, "sites": [["Zr", "2e", 0.1928, 0.25, 0.4213], ["Zr", "2e", 0.7301, 0.25, 0.937], ["Ga", "2e", 0.1155, 0.25, 0.7961], ["Sn", "2e", 0.6149, 0.25, 0.2911]], "relaxed_in": "r²SCAN", "before_relaxation": {"source": "a calculated one from the Alexandria database", "space_group": "P2_1/m", "cell": {"a": 5.674, "b": 4.023, "c": 7.973, "beta": 110.18}, "sites": [["Zr", "2e", 0.1923, 0.25, 0.4218], ["Zr", "2e", 0.7288, 0.25, 0.9369], ["Ga", "2e", 0.1147, 0.25, 0.7965], ["Sn", "2e", 0.6138, 0.25, 0.2916]]}}, "values": {"formation_energy_eV_per_atom": -0.648, "energy_above_hull_meV_per_atom": 57, "cohesive_energy_eV_per_atom": 5.02, "band_gap_eV": 0.0, "states_at_fermi_level_per_eV_per_atom": 0.42, "unenhanced_sommerfeld_coefficient_mJ_per_K2_per_mol_of_atoms": 0.99, "density_g_per_cm3": 7.3, "volume_Å3_per_atom": 21.08, "magnetic_order": "none", "formation_energy_with_spin_orbit_eV_per_atom": -0.65, "band_gap_with_spin_orbit_eV": 0.0, "states_at_fermi_level_with_spin_orbit_per_eV_per_atom": 0.42, "dimensions_of_bonding": 3, "is_polar": false, "nearest_neighbours_Å": {"Ga–Sn": 2.74, "Zr–Ga": 2.77}, "neighbours": {"Zr1": "3 Ga (2 at 2.82 and 1 at 3.16 Å), 4 Sn (1 at 2.91, 2 at 2.95 and 1 at 3.07 Å) and 4 Zr (2 at 3.49 and 2 at 3.63 Å)", "Zr2": "4 Ga (1 at 2.77, 2 at 2.83 and 1 at 3.26 Å), 3 Sn (2 at 2.94 and 1 at 3.10 Å) and 6 Zr (2 at 3.49, 2 at 3.63 and 2 at 3.68 Å)", "Ga": "2 Sn at 2.74 Å and 7 Zr at 2.77 to 3.26 Å", "Sn": "2 Ga at 2.74 Å and 7 Zr at 2.91 to 3.10 Å"}, "shortest_distances_of_other_pairs_Å": {"Ga–Ga": 4.0, "Sn–Sn": 4.0}, "lowest_mixture_of_other_formulas": [{"formula": "Zr5GaSn3", "space_group": "P6_3/mcm", "share_of_atoms": 0.75, "formation_energy_eV_per_atom": -0.725, "structure_is_from": "the Materials Project"}, {"formula": "ZrGa2", "space_group": "Imma", "share_of_atoms": 0.25, "formation_energy_eV_per_atom": -0.642, "structure_is_from": "our own calculations"}], "energy_above_that_mixture_meV_per_atom": 57}, "notes_on_the_results": {"notes": ["The ZrGa₂ in the mixture lies 26 meV per atom below a measured form, which is in space group Cmmm (COD 1522709).", "No lower state came from starting with parallel spins."]}, "run_times": {"relaxation_and_ground_state": ["The learned potential PET-MAD, first guess at the structure, which DFT may not use (8 atoms): 11 s on 4 vCPUs (AMD EPYC).", "r²SCAN single point, 4 runs (8 atoms): from 11 s (60 k-points, spin-polarised) to 19 s (200 k-points, spin-polarised, light settings) on 4 vCPUs (AMD EPYC), summing to 59 s.", "r²SCAN single point (8 atoms, 540 k-points): 11 s on 16 vCPUs (AMD EPYC).", "r²SCAN relaxation (8 atoms, 240 k-points, 7 steps): 11 s on 16 vCPUs (AMD EPYC).", "r²SCAN single point with band energies (8 atoms, 270 k-points, bands at 391 k-points): 11 s on 16 vCPUs (AMD EPYC).", "r²SCAN single point with density of states (8 atoms, 120 k-points, 960-point k-mesh for the density of states): 8 s on 16 vCPUs (AMD EPYC).", "r²SCAN+SOC single point with density of states (8 atoms, 120 k-points, 960-point k-mesh for the density of states): 23 s on 16 vCPUs (AMD EPYC).", "Together these used 22 vCPU-minutes."]}}